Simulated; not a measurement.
{"formula": "Zr4Co3Al16", "space_group": "P4/mmm", "property": "relaxed structure and formation energy", "method": {"name": "r²SCAN", "program": "dft", "known_error": "On alloys and other crystals with few anions or none in our tests, it missed measured formation enthalpies by 0.05 eV per atom and volumes by 1.5% on average. Its competing phases and elements may have used any of our builds. Put on one zero, their energies agreed within 0.13 meV per atom in nine of ten, but about one magnetic run in fifty ended in another state."}, "notes": ["A learned potential took the relaxation's first steps, and DFT finished it. No distortion of lower symmetry was looked for, except any that an order of spins or orbitals brings, so the crystal may be unstable against one.", "The hull is built from a list of measured and predicted phases of these elements, in the same method. Most of those were relaxed by a learned potential and then loosely by DFT, which in a few left the potential's cell as it was.", "In our tests the cohesive energies of 22 transition metals missed by 0.4 eV per atom on average, and a compound carries its elements' errors in proportion.", "The states at the Fermi level are averaged over about 0.1 eV.", "A label such as Co1 counts that element's sites, in the structure's order.", "The formation energy is relative to ω-Zr (lower in r²SCAN than its usual form), ferromagnetic fcc Co (lower in r²SCAN than its usual form) and fcc Al.", "Our list of phases has no other structure of this formula, so none was compared.", "r²SCAN puts the magnetic metals Cr, Fe and Co too low in energy beside many of their compounds, so one that has been made can seem unstable, most of all where that element is among its competing phases. In our tests, the formation energies of CoSb, Co₂P, Zr₂Co, HfCo₂, FeGe, FeSi and Cr₃Si lay about 0.1 to 0.2 eV per atom above measured ones, but those of Pt's alloys with Cr or Fe (CrPt₃, FePt, FePt₃ and Fe₃Pt) lay about as far below."], "values": {"formation_energy_eV_per_atom": -0.47, "energy_above_hull_meV_per_atom": 49, "cohesive_energy_eV_per_atom": 4.57, "band_gap_eV": 0.0, "states_at_fermi_level_per_eV_per_atom": 0.34, "unenhanced_sommerfeld_coefficient_mJ_per_K2_per_mol_of_atoms": 0.8, "density_g_per_cm3": 4.37, "volume_Å3_per_atom": 16.07, "magnetic_order": "none", "dimensions_of_bonding": 3, "is_polar": false, "nearest_neighbours_Å": {"Co–Al": 2.28, "Al–Al": 2.57, "Zr–Al": 2.91}, "neighbours": {"Zr": "12 Al (4 at 2.91, 2 at 2.92 and 6 at 2.93 Å)", "Co1": "6 Al (4 at 2.28 and 2 at 2.30 Å) [octahedron]", "Co2": "8 Al at 2.43 Å [cube]", "Al1 and Al3": "1 Co at 2.28 to 2.30 Å, 4 Al at 2.63 to 2.81 Å and 4 Zr at 2.93 Å", "Al2": "8 Al (4 at 2.81 and 4 at 2.87 Å) and 4 Zr at 2.92 Å [cuboctahedron]", "Al4": "2 Co at 2.43 Å, 7 Al at 2.57 to 2.96 Å and 2 Zr at 2.91 Å"}, "shortest_distances_of_other_pairs_Å": {"Zr–Co": 3.33}, "lowest_mixture_of_other_formulas": [{"formula": "ZrCoAl5", "space_group": "P4/mmm", "share_of_atoms": 0.761, "formation_energy_eV_per_atom": -0.494, "structure_is_by_analogy": true}, {"formula": "ZrAl2", "space_group": "P6_3/mmc", "share_of_atoms": 0.196, "formation_energy_eV_per_atom": -0.607, "structure_is_from": "the Materials Project"}, {"formula": "CoAl", "space_group": "Pm-3m", "share_of_atoms": 0.043, "formation_energy_eV_per_atom": -0.537, "structure_is_from": "the Materials Project"}], "energy_above_that_mixture_meV_per_atom": 49}, "structure": {"cell": {"a": 5.848, "c": 10.807}, "sites": [["Zr", "4i", 0, 0.5, 0.1915], ["Co", "1a", 0, 0, 0], ["Co", "2e", 0, 0.5, 0.5], ["Al", "2g", 0, 0, 0.2132], ["Al", "2h", 0.5, 0.5, 0.1949], ["Al", "4j", 0.2754, 0.2754, 0], ["Al", "8r", 0.2528, 0.2528, 0.3811]], "relaxed_in": "r²SCAN", "before_relaxation": {"source": "a calculated one from the Alexandria database", "space_group": "P4/mmm", "cell": {"a": 5.886, "c": 10.856}, "sites": [["Zr", "4i", 0, 0.5, 0.1918], ["Co", "1a", 0, 0, 0], ["Co", "2e", 0, 0.5, 0.5], ["Al", "2g", 0, 0, 0.2139], ["Al", "2h", 0.5, 0.5, 0.1952], ["Al", "4j", 0.2759, 0.2759, 0], ["Al", "8r", 0.2533, 0.2533, 0.3806]]}}, "notes_on_the_results": {"notes": ["No lower state came from starting with parallel or opposed spins."]}, "run_times": {"relaxation_and_ground_state": ["The learned potential PET-OMat, first guess at the structure, which DFT may not use (23 atoms): 7 s on 4 vCPUs (AMD EPYC).", "r²SCAN single point, 4 runs (23 atoms): from 12 s (100 k-points, light settings) to 23 s (36 k-points, spin-polarised) on 4 vCPUs (AMD EPYC), summing to 72 s.", "r²SCAN single point, 7 runs: from 8 s (23 atoms, 294 k-points) to 24 s (46 atoms, 50 k-points, spin-polarised, light settings) on 16 vCPUs (AMD EPYC), summing to 1.7 min.", "r²SCAN relaxation, 2 runs (23 atoms, 4 steps): 5 s (100 k-points) and 15 s (294 k-points) on 16 vCPUs (AMD EPYC).", "r²SCAN single point with band energies (23 atoms, 128 k-points, bands at 72 k-points): 11 s on 16 vCPUs (AMD EPYC).", "Together these used 40 vCPU-minutes."]}}